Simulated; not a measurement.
{"formula": "Sr2InRhO5", "space_group": "Cmc2_1", "property": "spin–orbit splittings at the band edges", "method": {"name": "r²SCAN with spin–orbit coupling", "program": "dft", "known_error": "In our tests on 11 semiconductors with no atom heavier than tellurium, r²SCAN's split-off energies were typically 5% under the measured ones (in Carrier and Wei, arXiv:cond-mat/0403409), while its gaps are usually too narrow, and its spin splittings have had only one test against measurement (Sakano et al., arXiv:1205.3005)."}, "notes": ["The bands, and so the gap, were made self-consistent with spin–orbit coupling, with no atom moved.", "Coordinates of k are in the reciprocal axes of the conventional cell.", "The remaining notes are on the crystal's structure and ground state.", "The gap of an oxide of Zn, Cd, In or tetravalent Sn in r²SCAN is often half the real one."], "caution": "Some of these results are doubtful; see the notes after them.", "values": {"r²SCAN_gap_without_the_coupling_eV": 1.41, "r²SCAN_gap_with_the_coupling_eV": 1.41, "valence_top_at": "zone-boundary point k = (0.5, 0.5, 0)", "conduction_bottom_at": "Γ", "valence_spin_splitting_meV": 0, "valence_spin_splitting_coefficient_α_eV_Å": 0.05, "conduction_spin_splitting_meV": 0, "conduction_spin_splitting_coefficient_α_eV_Å": "under 0.05"}, "structure": {"cell": {"a": 3.384, "b": 13.609, "c": 10.876}, "sites": [["Sr", "4a", 0, 0.0995, 0], ["Sr", "4a", 0, 0.1437, 0.3722], ["In", "4a", 0, 0.4598, 0.2123], ["Rh", "4a", 0, 0.2239, 0.6383], ["O", "4a", 0, 0.0739, 0.6096], ["O", "4a", 0, 0.2732, 0.0191], ["O", "4a", 0, 0.2999, 0.253], ["O", "4a", 0, 0.3795, 0.6714], ["O", "4a", 0, 0.5009, 0.3915]], "relaxed_in": "r²SCAN", "starting_structure": "a calculated one from the Alexandria database"}, "ground_state": {"method": "r²SCAN", "program": "dft", "energy_above_hull_meV_per_atom": 114, "magnetic_order": "none"}, "notes_on_the_results": {"notes": ["r²SCAN's gap with the coupling, 1.41 eV, is well under HSE06's with spin–orbit coupling, 2.75, which can make the spin splittings many times too large.", "Without the coupling, neither edge is a threefold level that lies clear of the other bands, so no split-off energy is given.", "Spins at the valence edge: the band's two branches lie within 1 meV of each other. Near the zone-boundary point k = (0.5, 0.5, 0) they part by 2αk, with a linear coefficient α of 0.05 eV Å roughly along [1 0 0] and next to nothing across it. The spins keep mostly to one axis, along [0 1 0]. Their component along it makes up 96% of their squared length, with each direction of k weighted by its splitting squared. Rashba's pattern makes up 29% of the spins' squared length, with the same weights.", "Spins at the conduction edge: the band's two branches lie within 1 meV of each other. Near Γ they have no splitting that is linear in k, or one with a coefficient under 0.05 eV Å. The fit gives about 0.049, which is too small to be resolved here."]}, "run_times": {"this_property": ["r²SCAN+SOC single point with band energies (18 atoms, 81 k-points, with a search for the band edges over many further k-points): 49 s on 16 vCPUs (AMD EPYC)."]}}